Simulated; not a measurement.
{"formula": "SrPtSbO6", "space_group": "P312", "property": "surface energy and work function", "of": {"face": "(0 0 0 1)", "termination": "half a plane of Sr, with 3 O at 1.61 Å beneath it as cut"}, "method": {"name": "r²SCAN on a slab", "program": "dft", "known_error": "In our r²SCAN tests on four faces of Fe and Ni, work functions were 0.25 to 1.0 eV too low, and Fe's mean surface energy matched measurement; other magnets' are untested."}, "notes": ["The slab was started in the crystal's magnetic order, and no other was tried at the face.", "The surface stress is rough: in our test on one face of a metal, it went from 0.8 to 1.9 N/m with the mesh and the thickness.", "The cut leaves half of one plane on each side, and a face that ends in a whole plane can have very different values.", "The cut breaks 12.5 Sr–O (2.53 Å) bonds per nm², for the two new faces together.", "The slab is bare and stoichiometric. A learned potential (PET-OMat) chose its cut and starting positions, from which r²SCAN relaxed it. A reconstruction may have been missed, and no other thickness was tried.", "The values leave out spin–orbit coupling.", "The remaining notes are on the crystal's structure and ground state.", "Without a U, r²SCAN can turn an insulating oxide or halide with moments into a metal.", "r²SCAN can give a metal moments that are too large, or that the real one lacks, and can choose the wrong order."], "caution": "The crystal's structure or ground state is in some doubt; see the notes after the results.", "values": {"surface_energy_J_per_m2": 0.84, "work_function_eV": 3.82, "tensile_surface_stress_averaged_over_directions_N_per_m": -0.9, "outer_atoms_move_out_from_slab_middle_A": {"Sr": -0.48}}, "structure": {"cell": {"a": 5.263, "c": 5.395}, "sites": [["Sr", "1a", 0, 0, 0], ["Pt", "1d", "1/3", "2/3", 0.5], ["Sb", "1f", "2/3", "1/3", 0.5], ["O", "6l", 0.0024, 0.3713, 0.2982]], "relaxed_in": "r²SCAN", "starting_structure": "a calculated one from the Alexandria database", "slab": {"atoms": 36, "thickness_A": 10.8, "surface_cell": {"a": 5.26, "b": 9.12, "gamma": 90.0}}}, "ground_state": {"method": "r²SCAN", "program": "dft", "energy_above_hull_meV_per_atom": 51, "magnetic_order": "ferromagnetic"}, "notes_on_the_results": {"notes": ["The slab has a gap of 0.12 eV, at whose middle the Fermi level is taken.", "The remaining notes are on the crystal's structure and ground state.", "The Pt ions lie on a symmetry axis and, by a rough count from the net moment, may have their d level partly filled. Uniform strains that split it led to no clearly lower state, but no run started from a Jahn–Teller distortion that alternates from ion to ion. So r²SCAN could have missed a gap that needs such a distortion, or an order of the orbitals or charges."]}, "run_times": {"this_property": ["The learned potential PET-OMat, first guess at the structure, which DFT may not use (9 atoms): 10 s on 4 vCPUs (AMD EPYC).", "The learned potential PET-OMat, screening and relaxations of candidate slabs, 3 runs (at most 96 atoms): from 97 s (1 face) to 6.6 min (12 faces) on 16 vCPUs (AMD EPYC), summing to 10 min.", "r²SCAN relaxation in a fixed cell, 4 runs (spin-polarised, cell with vacuum): from 72 s (36 atoms, 28 k-points, 7 steps) to 3.6 min (27 atoms, 35 k-points, 6 steps) on 16 vCPUs, summing to 9.2 min.", "r²SCAN single point, 8 runs (spin-polarised): from 2.0 min (18 atoms, 990 k-points) to 4.6 min (27 atoms, 88 k-points, cell with vacuum) on 16 vCPUs, summing to 24 min.", "r²SCAN single point with band energies (36 atoms, 66 k-points, bands at 18 k-points, spin-polarised, cell with vacuum): 2.4 min on 16 vCPUs (AMD EPYC).", "Together these used 12 vCPU-hours.", "These runs were for 4 cuts of its faces together."]}}